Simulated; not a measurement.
{"material": "amorphous SiO₂/largely crystalline HfO₂ with an oxide layer of 75% Nb and 25% B", "family": "dipole layers between amorphous silica and largely crystalline hafnia", "design": {"dopant": "Nb", "codopant": "B", "share": 25}, "added_cations_1e14_per_cm2": {"B": 1.81, "Nb": 5.44}, "method": "Learned potentials made this structure. NEP89 quenched the two films, and PET-MAD relaxed them, and then, with every mass set to 25 u, melted the middle of the stack at 5000 K, held it at 3200 K for 4.5 ps, cooled it to 1400 K in 9 ps and then to 100 K, and relaxed it. r²SCAN at 500 eV (PAW, Γ point, dipole correction) then relaxed it for up to 12 steps, towards 0.12 eV/Å. Atoms tagged 0 stayed where the potentials put them, and those tagged 2 moved as one body. The undoped stacks' and crystalline oxides' values were calculated beforehand in the DFT code, with the same PAW files. A threshold shift is the vacuum step of a blank, which is the same stack with a layer of HfO₂, less this stack's.", "check_against_measurements": "This method missed its check: for six elements, differences between mean shifts were 0.32 V off, where 0.25 was allowed and predicting no change gives 0.44. That supports a large change's direction, and not its size. The other quantities are unchecked. No measured shift was compared for B. No measured shift was compared for Nb.", "limits": "There is no silicon channel, gate metal or fixed charge, and the layer was put at the interface by hand. The potentials have no explicit long-range electrostatics. PET-MAD's energies favour large dipoles more than r²SCAN's do, so it probably exaggerates differences between layers. The slab's free faces can set its gap. The melt's height is fixed by an assumed volume for each oxide, which the added thickness mostly repeats.", "note": "This is one small glass. Its step scatters from glass to glass by 0.6 to 1.2 V, depending on the layer, so only the mean of many is a prediction. A state's shares are as the DFT code divides it among the atoms, and another division would give other shares.", "zero_of_the_shifts": "The blank only adds HfO₂ to HfO₂, which should shift nothing, yet its vacuum step lies 0.26 ± 0.05 V from that of the stack with no layer, for an unknown cause. So the zero of these shifts is unsure by about that much, and those from the blank were mostly more negative than the measured ones. This layer's mean shift is negative from the blank and positive from the stack with no layer, so the calculation doesn't show which way it moves a threshold.", "threshold_shift_of_all_cells_V": {"mean": -0.247, "standard_error": 0.063, "cells": 122, "mean_from_the_stack_with_no_layer": 0.011}, "r2SCAN": {"vacuum_step_hafnia_less_silica_eV": -1.32, "slab_gap_eV": 3.415, "highest_filled_state_shares": {"Si": 0.0, "O": 0.96, "Hf": 0.04, "Nb": 0.0, "B": 0.0}, "lowest_empty_state_shares": {"Si": 0.0, "O": 0.28, "Hf": 0.03, "Nb": 0.69, "B": 0.0}, "threshold_shift_V": -0.153, "largest_force_left_eV_per_angstrom": 0.116, "dopants": {"B": {"effective_coordination_number": 2.96, "oxygen_bond_angstrom": 1.375, "share_of_its_oxygens_on_Si": 0.0, "share_of_its_oxygens_on_Hf": 0.83}, "Nb": {"effective_coordination_number": 4.76, "oxygen_bond_angstrom": 1.927, "share_of_its_oxygens_on_Si": 0.23, "share_of_its_oxygens_on_Hf": 0.5}}, "Si_O_Si_bridges": 44, "oxygens_on_one_Si": 8, "O_O_bonds": 0}, "structure_from_the_learned_potentials": {"cell_angstrom": [10.5, 10.5, 30.0], "elements": "Si Si O O O O O Si O O Si O O O Si O O O Si O O Si Si O O O O Si O O O O Si O Si O Si O Si O O O O O Si O Si Si Si O O Si Si O O O O O O Si O O O O O Si O Si Si O Si O O O O Hf O Hf Hf Hf O O O O O O Hf Hf Hf O O O Hf Hf Hf O O O O O Hf O O O O Hf Hf O O Hf O Hf O O O Hf Hf O O O Hf Hf O O Hf O Hf Hf O Hf O Hf O O O O O O O O O O O O Nb Nb Nb O B O O Nb O O B Nb O O O O O Nb O O O O O O O O", "tags": "00011101010000001100100100011011000111101101111110000000010110110001011022212212211211211212211211212222111122221212121212111122212211111111222211111111111111111111111111", "positions_angstrom": [[7.484, 8.54, 6.462], [7.099, 0.85, 6.451], [1.597, 6.34, 6.12], [3.204, 9.786, 12.868], [4.996, 5.649, 12.35], [6.643, 10.222, 10.059], [4.735, 9.194, 9.129], [9.798, 9.093, 12.746], [6.748, 2.186, 5.585], [7.462, 1.635, 11.095], [2.865, 2.581, 6.588], [6.34, 3.605, 7.695], [8.898, 7.745, 6.509], [1.711, 3.65, 6.151], [1.023, 4.974, 6.762], [5.766, 0.5, 7.351], [1.913, 7.483, 12.786], [1.28, 2.772, 13.82], [5.43, 6.338, 6.226], [4.28, 2.982, 5.947], [5.734, 3.281, 11.99], [6.027, 9.98, 8.601], [9.657, 0.68, 8.281], [10.128, 2.729, 11.818], [5.428, 6.012, 7.841], [2.886, 7.628, 8.077], [1.308, 4.886, 8.364], [4.7, 5.394, 13.938], [1.112, 6.413, 10.701], [9.919, 5.189, 6.57], [4.53, 1.707, 10.357], [0.464, 5.093, 12.885], [6.574, 5.019, 8.478], [10.076, 2.051, 9.076], [5.82, 3.424, 6.154], [10.082, 4.475, 10.018], [5.836, 1.76, 11.452], [3.427, 4.399, 14.121], [0.67, 6.552, 12.262], [6.456, 7.503, 5.796], [1.802, 2.69, 10.39], [9.349, 3.584, 14.34], [7.07, 8.876, 8.011], [9.828, 7.474, 12.455], [5.238, 4.572, 11.158], [6.387, 4.982, 10.077], [10.475, 3.549, 13.194], [2.118, 8.929, 12.036], [8.062, 0.139, 10.71], [3.097, 2.569, 8.187], [2.08, 8.963, 5.991], [1.762, 10.338, 6.821], [2.645, 7.499, 6.472], [8.332, 1.097, 7.471], [2.472, 10.2, 8.265], [7.482, 9.965, 5.651], [10.321, 6.966, 8.521], [2.581, 8.794, 10.497], [4.007, 6.961, 5.783], [0.443, 5.729, 9.435], [0.683, 9.692, 12.117], [2.395, 1.121, 6.067], [9.204, 10.3, 9.575], [3.912, 4.21, 10.273], [0.201, 0.15, 7.151], [9.241, 6.435, 7.399], [7.943, 5.784, 8.091], [0.174, 2.956, 10.292], [3.154, 8.936, 8.999], [8.535, 9.814, 12.014], [3.328, 2.755, 9.792], [5.884, 4.93, 5.498], [5.602, 4.188, 22.485], [5.604, 7.688, 22.478], [8.129, 0.695, 22.679], [0.287, 7.594, 20.411], [8.126, 7.693, 22.676], [4.345, 0.688, 24.062], [2.772, 9.571, 19.082], [9.595, 4.191, 24.074], [2.875, 7.685, 22.669], [4.285, 9.385, 20.429], [10.331, 1.697, 16.32], [0.355, 0.701, 22.481], [1.535, 5.904, 20.826], [5.924, 4.706, 14.814], [4.347, 4.186, 24.068], [5.311, 0.702, 20.323], [8.008, 9.603, 19.118], [5.635, 2.44, 24.442], [6.793, 2.503, 20.768], [0.351, 4.188, 22.491], [9.595, 7.691, 24.063], [8.048, 2.409, 19.041], [0.029, 4.288, 20.234], [3.196, 2.434, 24.497], [8.89, 8.658, 17.391], [3.84, 4.319, 19.165], [0.387, 9.443, 24.425], [9.244, 0.711, 18.692], [1.764, 9.439, 22.958], [0.353, 7.687, 22.481], [2.879, 0.691, 22.672], [3.196, 9.436, 24.483], [9.578, 6.068, 20.077], [0.078, 0.716, 20.388], [5.474, 4.104, 20.338], [9.444, 3.768, 18.427], [8.446, 5.946, 24.496], [9.599, 0.692, 24.066], [5.606, 0.698, 22.483], [1.759, 2.438, 22.971], [4.242, 2.419, 20.644], [5.635, 9.439, 24.43], [3.923, 0.797, 18.8], [7.011, 5.941, 22.968], [2.742, 2.478, 19.149], [8.127, 4.192, 22.688], [4.099, 3.614, 16.596], [3.197, 5.941, 24.494], [5.602, 7.697, 20.408], [7.014, 9.443, 22.966], [1.489, 2.525, 20.774], [9.54, 9.299, 20.363], [9.626, 10.135, 16.123], [6.391, 3.716, 18.504], [4.344, 7.686, 24.058], [1.759, 5.936, 22.97], [8.448, 9.442, 24.494], [9.658, 3.803, 16.333], [0.386, 5.943, 24.442], [7.011, 2.442, 22.973], [3.247, 6.319, 17.126], [1.484, 0.706, 19.041], [6.801, 9.474, 20.832], [6.986, 7.785, 18.865], [6.468, 5.869, 20.837], [5.924, 1.953, 15.699], [1.552, 9.438, 20.843], [7.82, 0.45, 15.874], [8.447, 2.441, 24.502], [5.635, 5.94, 24.434], [0.387, 2.438, 24.445], [2.876, 4.187, 22.685], [4.334, 0.174, 14.059], [2.42, 3.258, 15.241], [5.849, 3.825, 16.524], [1.111, 10.317, 16.667], [1.072, 1.186, 16.735], [6.666, 8.002, 15.909], [4.006, 6.704, 19.884], [2.655, 5.913, 18.823], [5.869, 6.04, 17.158], [4.321, 6.792, 14.646], [7.204, 1.612, 16.033], [7.601, 7.028, 17.124], [8.619, 5.623, 16.486], [2.092, 2.08, 16.996], [1.457, 4.337, 18.763], [1.066, 4.314, 15.965], [4.119, 8.647, 17.753], [4.697, 7.592, 16.354], [5.567, 0.763, 12.714], [1.606, 7.704, 18.848], [7.818, 2.705, 16.704], [9.74, 9.368, 14.34], [4.592, 9.346, 15.286], [3.329, 1.506, 14.732], [6.736, 0.688, 18.858], [9.44, 2.472, 20.578]]}, "structure_after_r2SCAN": {"cell_angstrom": [10.5, 10.5, 30.0], "elements": "Si Si O O O O O Si O O Si O O O Si O O O Si O O Si Si O O O O Si O O O O Si O Si O Si O Si O O O O O Si O Si Si Si O O Si Si O O O O O O Si O O O O O Si O Si Si O Si O O O O Hf O Hf Hf Hf O O O O O O Hf Hf Hf O O O Hf Hf Hf O O O O O Hf O O O O Hf Hf O O Hf O Hf O O O Hf Hf O O O Hf Hf O O Hf O Hf Hf O Hf O Hf O O O O O O O O O O O O Nb Nb Nb O B O O Nb O O B Nb O O O O O Nb O O O O O O O O", "tags": "00011101010000001100100100011011000111101101111110000000010110110001011022212212211211211212211211212222111122221212121212111122212211111111222211111111111111111111111111", "positions_angstrom": [[7.484, 8.54, 6.462], [7.099, 0.85, 6.451], [1.597, 6.34, 6.12], [3.146, 9.875, 12.848], [4.989, 5.8, 12.179], [6.64, 10.251, 10.049], [4.735, 9.194, 9.129], [9.784, 9.161, 12.661], [6.748, 2.186, 5.585], [7.447, 1.733, 10.989], [2.865, 2.581, 6.588], [6.34, 3.605, 7.695], [8.898, 7.745, 6.509], [1.711, 3.65, 6.151], [1.023, 4.974, 6.762], [5.766, 0.5, 7.351], [1.844, 7.557, 12.774], [1.265, 2.857, 13.693], [5.43, 6.338, 6.226], [4.28, 2.982, 5.947], [5.67, 3.343, 11.976], [6.027, 9.98, 8.601], [9.657, 0.68, 8.281], [10.088, 2.737, 11.757], [5.428, 6.012, 7.841], [2.886, 7.628, 8.077], [1.308, 4.886, 8.364], [4.667, 5.612, 13.761], [1.135, 6.44, 10.67], [9.919, 5.189, 6.57], [4.518, 1.77, 10.318], [0.391, 5.158, 12.804], [6.574, 5.019, 8.478], [10.076, 2.051, 9.076], [5.82, 3.424, 6.154], [10.068, 4.499, 9.995], [5.83, 1.842, 11.385], [3.381, 4.64, 13.938], [0.628, 6.621, 12.205], [6.456, 7.503, 5.796], [1.8, 2.756, 10.382], [9.292, 3.634, 14.212], [7.07, 8.876, 8.011], [9.782, 7.55, 12.337], [5.228, 4.625, 11.098], [6.433, 4.955, 10.067], [10.436, 3.606, 13.092], [2.09, 8.992, 12.011], [8.044, 0.216, 10.685], [3.097, 2.569, 8.187], [2.08, 8.963, 5.991], [1.762, 10.338, 6.821], [2.645, 7.499, 6.472], [8.332, 1.097, 7.471], [2.472, 10.2, 8.265], [7.482, 9.965, 5.651], [10.321, 6.966, 8.521], [2.596, 8.8, 10.497], [4.007, 6.961, 5.783], [0.448, 5.739, 9.426], [0.654, 9.756, 12.002], [2.395, 1.121, 6.067], [9.191, 10.316, 9.575], [3.916, 4.274, 10.194], [0.201, 0.15, 7.151], [9.241, 6.435, 7.399], [7.943, 5.784, 8.091], [0.17, 2.985, 10.258], [3.154, 8.936, 8.999], [8.505, 9.927, 12.012], [3.318, 2.809, 9.771], [5.884, 4.93, 5.498], [5.543, 4.34, 22.2], [5.545, 7.841, 22.193], [8.07, 0.847, 22.394], [0.245, 7.743, 20.125], [8.067, 7.845, 22.391], [4.286, 0.84, 23.777], [2.72, 9.729, 18.797], [9.536, 4.343, 23.789], [2.816, 7.838, 22.384], [4.234, 9.532, 20.142], [10.375, 1.858, 16.168], [0.296, 0.854, 22.196], [1.485, 6.062, 20.549], [5.904, 4.93, 14.605], [4.288, 4.339, 23.783], [5.269, 0.843, 20.041], [7.959, 9.744, 18.862], [5.576, 2.593, 24.157], [6.746, 2.658, 20.493], [0.292, 4.341, 22.206], [9.536, 7.844, 23.778], [8.009, 2.541, 18.788], [-0.013, 4.44, 19.977], [3.137, 2.586, 24.212], [8.882, 8.804, 17.173], [3.802, 4.469, 18.896], [0.328, 9.595, 24.14], [9.208, 0.844, 18.407], [1.704, 9.591, 22.673], [0.294, 7.84, 22.195], [2.82, 0.844, 22.387], [3.137, 9.589, 24.198], [9.536, 6.228, 19.79], [0.031, 0.861, 20.11], [5.435, 4.264, 20.062], [9.392, 3.927, 18.215], [8.386, 6.099, 24.211], [9.54, 0.845, 23.781], [5.547, 0.851, 22.198], [1.7, 2.591, 22.686], [4.21, 2.568, 20.371], [5.576, 9.592, 24.145], [3.885, 0.942, 18.532], [6.952, 6.093, 22.682], [2.721, 2.64, 18.901], [8.068, 4.344, 22.403], [4.147, 3.755, 16.354], [3.138, 6.094, 24.209], [5.546, 7.845, 20.119], [6.955, 9.595, 22.681], [1.44, 2.689, 20.503], [9.494, 9.44, 20.094], [9.665, 10.297, 15.971], [6.368, 3.867, 18.245], [4.285, 7.838, 23.772], [1.7, 6.088, 22.685], [8.389, 9.594, 24.209], [9.696, 3.955, 16.159], [0.327, 6.096, 24.157], [6.952, 2.595, 22.688], [3.261, 6.436, 16.857], [1.435, 0.88, 18.773], [6.747, 9.628, 20.554], [6.915, 7.97, 18.568], [6.424, 6.027, 20.552], [5.981, 2.12, 15.379], [1.508, 9.587, 20.549], [7.893, 0.627, 15.574], [8.388, 2.593, 24.216], [5.576, 6.092, 24.149], [0.328, 2.59, 24.16], [2.817, 4.34, 22.4], [4.347, 0.31, 13.937], [2.441, 3.433, 15.047], [5.893, 3.972, 16.269], [1.184, 10.478, 16.441], [1.121, 1.348, 16.539], [6.715, 8.097, 15.607], [3.947, 6.84, 19.642], [2.62, 6.067, 18.544], [5.895, 6.191, 16.956], [4.311, 7.042, 14.416], [7.251, 1.775, 15.738], [7.625, 7.172, 16.862], [8.653, 5.767, 16.247], [2.135, 2.258, 16.782], [1.409, 4.506, 18.499], [1.079, 4.498, 15.761], [4.098, 8.755, 17.537], [4.733, 7.722, 16.148], [5.602, 0.776, 12.589], [1.558, 7.847, 18.553], [7.821, 2.853, 16.476], [9.802, 9.412, 14.256], [4.686, 9.548, 15.189], [3.377, 1.707, 14.537], [6.696, 0.832, 18.581], [9.392, 2.596, 20.321]]}, "run_times": ["melt and quench of 2 cells with the learned potential PET-MAD, 64 runs (170 atoms): 2,084 to 5,626 s each on 4 vCPUs (AMD EPYC, Intel Xeon).", "r²SCAN relaxation, 126 runs (170 atoms): 123 to 1,141 s each on 16 vCPUs (AMD EPYC, Intel Xeon).", "HSE06 single point, 4 runs (170 atoms): 560 to 1,243 s each on 16 vCPUs (Intel Xeon)."]}